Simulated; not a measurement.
{"formula": "Sr3NiFe2O9", "space_group": "P-3m1", "property": "magnetic ground state among collinear orders", "method": {"name": "r²SCAN+U (U = 2.4 eV on Ni and 2.5 eV on Fe)", "program": "dft", "known_error": "On oxides and halides with a U in our tests, it told rightly whether a magnet has a net moment or is an antiferromagnet in 158 of 184, missed measured ordered moments by 0.3 μB on average, and gave an order to 10 of 11 that really have none. Its competing phases and elements may have used any of our builds. Put on one zero, their energies agreed within 0.13 meV per atom in nine of ten, but about one magnetic run in fifty ended in another state."}, "notes": ["The moments are spins alone, and a site's is that within a sphere whose radius is about 0.4 of its atom's shortest bond.", "A label such as O1 counts that element's sites, in the structure's order.", "Moments that are too large can reverse the polarisation's sign, as they do in iron."], "caution": "Some of these results are doubtful; see the notes after them.", "structure": {"cell": {"a": 5.413, "c": 6.642}, "sites": [["Sr", "1a", 0, 0, 0], ["Sr", "2d", "1/3", "2/3", 0.3346], ["Ni", "1b", 0, 0, 0.5], ["Fe", "2d", "1/3", "2/3", 0.8299], ["O", "3e", 0.5, 0, 0], ["O", "6i", 0.1694, 0.8306, 0.6711]], "relaxed_in": "r²SCAN+U (U = 2.4 eV on Ni and 2.5 eV on Fe)", "starting_structure": "a calculated one from the Alexandria database"}, "values": {"magnetic_order": "ferromagnetic", "kind_of_order_is_decided_in_this_method": true, "net_moment_μB_per_formula_unit": 8.34, "magnetisation_T": 0.58, "site_moments_μB": {"Ni": 1.3, "Fe": 3.21, "O1": 0.04, "O2": -0.03}, "spin_polarisation_at_fermi_level_percent": -37, "list_of_orders": [{"order": "parallel spins", "energy_meV_per_magnetic_atom": 0}, {"order": "spins opposed in 1/6 of the Fe–Ni pairs at 3.82 Å and 1/6 of the Fe–Fe pairs at 3.86 Å", "energy_meV_per_magnetic_atom": 72}, {"order": "spins opposed in none of the Fe–Ni pairs at 3.82 Å and all of the Fe–Fe pairs at 3.86 Å", "energy_meV_per_magnetic_atom": 100}, {"order": "spins opposed in all of the Fe–Ni pairs at 3.82 Å and all of the Fe–Fe pairs at 3.86 Å", "energy_meV_per_magnetic_atom": 420}]}, "ground_state": {"method": "r²SCAN+U", "program": "dft", "energy_above_hull_meV_per_atom": 34}, "notes_on_the_results": {"notes": ["By their coarse meshes of k-points, the list's energies can be several meV off.", "The polarisation is averaged over about 0.1 eV, and is negative since it favours the minority spin.", "The pairs that O bridges at over 140° are Fe–O–Ni at 3.82 Å (179°); and Fe–O–Fe at 3.86 Å (180°).", "This is the lowest state found from 12 collinear starts. The list's distances and energies, per Ni or Fe atom, are from rougher runs with fewer k-points, on the structure relaxed from parallel spins. An order that turns over less often, as with two layers up and two down, or unevenly, as with one spin in four, lies closer to parallel spins, at +72 meV per Ni or Fe atom in the rougher runs, but isn't counted as the best other state. The list leaves out further states, from +118 up.", "The electrons with a U may settle in several states, and this is the lowest that a search found in this cell.", "It isn't a half-metal: the minority spin has a gap of 1.54 eV, but the Fermi level lies 0.10 eV below it.", "The crystal comes out as a metal with its U, which suits insulators: a U favours moments, and an order of charges or orbitals that would open a gap can be missed."]}}